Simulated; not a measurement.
{"formula": "SrMg2O3", "space_group": "Immm", "property": "elastic stiffness", "method": {"name": "r²SCAN, from the stresses under strains of about 1% with the atoms relaxed, at 0 K", "program": "dft", "known_error": "In our tests of r²SCAN on semiconductors and insulators without moments, the bulk modulus was typically 6% from the measured one (167 crystals), and the shear modulus 4%, mostly too high (57)."}, "notes": ["The constants are the independent ones, in Voigt's notation, with x along a and y in the plane of a and b.", "The first three moduli are a polycrystal's, as Hill's means of Reuss's and Voigt's bounds, and they give the sound speeds and the Debye temperature. The hydrostatic bulk modulus is a single crystal's, in the limit of zero pressure. The minimum conductivity is Cahill's estimate of what vibrations alone would carry in the same solid fully disordered, at high temperature, and isn't the crystal's.", "An elastically stable crystal can still have unstable vibrations.", "The remaining notes are on the crystal's structure and ground state.", "The gap in r²SCAN is typically 20 to 30% too narrow, by our tests."], "structure": {"cell": {"a": 3.354, "b": 4.139, "c": 10.55}, "sites": [["Sr", "2a", 0, 0, 0], ["Mg", "4i", 0, 0, 0.3104], ["O", "2c", 0.5, 0.5, 0], ["O", "4j", 0.5, 0, 0.2014]], "relaxed_in": "r²SCAN", "starting_structure": "a calculated one from the Open Quantum Materials Database"}, "values": {"bulk_modulus_GPa": 123, "shear_modulus_GPa": 76.1, "young_modulus_GPa": 189, "poisson_ratio": 0.24, "elastically_stable": true, "elastic_constants_GPa": {"C11": 197, "C12": 73.5, "C13": 60.7, "C22": 245, "C23": 81.3, "C33": 244, "C44": 113, "C55": 38.5, "C66": 99.3}, "density_g_per_cm3": 4.18, "hydrostatic_bulk_modulus_GPa": 122, "bulk_modulus_bounds_GPa": [122, 124], "shear_modulus_bounds_GPa": [70.7, 81.5], "universal_anisotropy_index": 0.78, "bulk_over_shear_modulus": 1.62, "young_moduli_along_x_y_z_GPa": [169, 202, 210], "linear_compressibilities_along_x_y_z_per_TPa": [3.49, 2.21, 2.49], "longitudinal_sound_speed_km_per_s": 7.33, "transverse_sound_speed_km_per_s": 4.27, "mean_sound_speed_km_per_s": 4.74, "debye_temperature_K": 612, "minimum_lattice_thermal_conductivity_W_per_m_K": 1.7}, "ground_state": {"method": "r²SCAN", "program": "dft", "energy_above_hull_meV_per_atom": 70, "magnetic_order": "none"}, "notes_on_the_results": {"notes": ["The remaining notes are on the crystal's structure and ground state.", "The crystal's relaxation began in space group Pmmn with 12 atoms in the primitive cell, and ended within 0.03 Å of the higher symmetry of space group Immm."]}, "run_times": {"this_property": ["r²SCAN relaxation in a fixed cell for the elastic constants, 6 runs (6 atoms, 240 k-points, 4 steps): 7 to 20 s each on 4 vCPUs, summing to 85 s."]}}